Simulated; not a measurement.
{"formula": "Sr3Ag9Zn2", "space_group": "Immm", "property": "electric field gradients and quadrupole couplings", "method": {"name": "r²SCAN", "program": "dft", "known_error": "In our tests on 74 crystals, 83 quadrupole couplings of various elements lay typically 10% from the measured ones, and within 25% four times in five, though small ones can be far off."}, "notes": ["The gradients are for atoms at rest. Vzz is the tensor's principal value of largest size. A coupling is the size of eQVzz/h, for the isotope's tabulated quadrupole moment Q (Stone, IAEA, INDC(NDS)-0833, 2021). A site's number counts its element's sites in the structure's order."], "caution": "Some of these results are doubtful; see the notes after them.", "structure": {"cell": {"a": 4.612, "b": 10.132, "c": 13.369}, "sites": [["Sr", "2a", 0, 0, 0], ["Sr", "4i", 0, 0, 0.3113], ["Ag", "2d", 0.5, 0, 0.5], ["Ag", "8l", 0, 0.2785, 0.1172], ["Ag", "8l", 0, 0.3567, 0.3246], ["Zn", "4h", 0, 0.2287, 0.5]], "relaxed_in": "r²SCAN", "starting_structure": "a calculated one from the Alexandria database"}, "values": {"sites": {"Sr1": {"Vzz_1e21_V_per_m2": -2.12, "asymmetry": 0.48, "isotope": "87Sr", "quadrupole_coupling_size_MHz": 15.6, "highest_NQR_line_MHz": 2.55}, "Sr2": {"Vzz_1e21_V_per_m2": -2.81, "asymmetry": 0.81, "isotope": "87Sr", "quadrupole_coupling_size_MHz": 20.8, "highest_NQR_line_MHz": 3.27}, "Ag1": {"Vzz_1e21_V_per_m2": -7.82, "asymmetry": 0.47}, "Ag2": {"Vzz_1e21_V_per_m2": 6.88, "asymmetry": 0.14}, "Ag3": {"Vzz_1e21_V_per_m2": -2.14, "asymmetry": 0.45}, "Zn": {"Vzz_1e21_V_per_m2": 4.36, "asymmetry": 0.34, "Vzz_axis": "along b", "isotope": "67Zn", "quadrupole_coupling_size_MHz": 12.9, "highest_NQR_line_MHz": 3.78}}}, "ground_state": {"method": "r²SCAN", "program": "dft", "energy_above_hull_meV_per_atom": 40, "magnetic_order": "none"}, "notes_on_the_results": {"notes": ["At Sr1, Sr2, Ag1, Ag2 and Ag3, a coarser mesh of k-points may change the gradient by up to a quarter, or by 0.04 × 10²¹ V/m² where it is small.", "Where the asymmetry is near 1, Vzz's sign and axis say little."]}, "run_times": {"this_property": ["r²SCAN single point with electric field gradients, 2 runs (14 atoms): 21 s (675 k-points) and 25 s (288 k-points) on 16 vCPUs."]}}